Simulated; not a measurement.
{"formula": "KNa2Zn2F7", "space_group": "I4/mmm", "property": "effective masses", "method": {"name": "r²SCAN without spin–orbit coupling or phonons, as the bare bands' conductivity masses, averaged over each edge's carriers at 300 K", "program": "The DFT code and BoltzTraP2 26.3.1", "known_error": "In our tests against HSE06 with spin–orbit coupling, r²SCAN's mean masses were 8% off for the electrons of 12 semiconductors and 13% off for the holes of nine, which were mostly too light."}, "notes": ["A carrier's mass is the harmonic mean over directions.", "The distance to the next band is the least at one k-point, among the states within 0.1 eV of the edge.", "Values are capped at 50 mₑ. A heavier mass is only rough, and the interpolation's noise can make it far too light.", "Coordinates of k are in the reciprocal axes of the conventional cell.", "The remaining notes are on the crystal's structure and ground state.", "The gap of a halide in r²SCAN is typically 25 to 35% too narrow, by our tests."], "values": {"electron_mass_mₑ": 0.52, "electron_masses_by_direction_mₑ": {"in the ab plane": 0.51, "along c": 0.54}, "electron_density_of_states_mass_mₑ": 0.51, "effective_density_of_conduction_states_at_300_K_per_cm3": 9.2e+18, "conduction_bottom_at": "Γ", "distance_to_the_next_conduction_band_eV": 1.57, "hole_mass_mₑ": 2.2, "hole_masses_by_direction_mₑ": {"in the ab plane": 1.5, "along c": "over 50"}, "hole_density_of_states_mass_mₑ": 7.6, "effective_density_of_valence_states_at_300_K_per_cm3": 5.3e+20, "valence_top_at": "zone-boundary point k = (0.5, 0.5, 0.5)", "distance_to_the_next_valence_band_eV": 0.0}, "structure": {"cell": {"a": 4.015, "c": 19.618}, "sites": [["K", "2a", 0, 0, 0], ["Na", "4e", 0, 0, 0.1852], ["Zn", "4e", 0, 0, 0.3953], ["F", "2b", 0, 0, 0.5], ["F", "4e", 0, 0, 0.2956], ["F", "8g", 0, 0.5, 0.1036]], "relaxed_in": "r²SCAN", "starting_structure": "a calculated one, made by putting other elements into a structure from the Materials Project or the Crystallography Open Database and relaxing it with the learned potential PET-OMat"}, "ground_state": {"method": "r²SCAN", "program": "dft", "energy_above_hull_meV_per_atom": 45, "magnetic_order": "none"}, "notes_on_the_results": {"notes": ["Holes, whose edge lies at the zone-boundary point k = (0.5, 0.5, 0.5): 1.48 mₑ in the ab plane and 180 along c, with a harmonic mean of 2.21. Their density-of-states mass, with all bands and valleys, is 7.63 mₑ. Two bands meet at the edge, to within 5 meV."]}, "run_times": {"this_property": ["r²SCAN single point with band energies, 2 runs (12 atoms, 64 k-points): 5 s (bands at 1 k-point) and 11 s (bands at 48 k-points) on 4 vCPUs (Intel Xeon).", "r²SCAN single point with band energies, 4 runs (12 atoms, 64 k-points): from 4 s (bands at 204 k-points) to 18 s (bands at 251 k-points) on 16 vCPUs, summing to 34 s.", "BoltzTraP2, band interpolation and Boltzmann transport (12 atoms, 4 bands, 463 irreducible k-points): 4 s on 4 vCPUs (AMD EPYC).", "Together these used 10 vCPU-minutes."]}}